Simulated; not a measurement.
{"title": "Selective deposition: binding and first reactions of EtOH [ethanol] on bare Cu(111)", "notation": "A star marks what is bound to the surface.", "series": [{"series": "Selective deposition: EtOH [ethanol] on each surface", "what_changes": "the surface"}, {"series": "Selective deposition: each inhibitor on bare Cu(111)", "what_changes": "the inhibitor"}], "method": {"slab": "The slab was cut from the bulk crystal, with 4 atomic layers. The lowest 2 are held at the bulk's places. For this record DFT relaxed all but the 32 held atoms of the slab's 64 (Cu₆₄), in a periodic cell of 10.07 by 10.07 Å at 120° (0.88 nm²) that is 25 Å high.", "dft": "Plane-wave PAW DFT, with a cutoff of 540 eV (around which the plane waves fade out), a 4×4 mesh of k-points shifted from Γ by 0.5 and 0.5 of a step, Gaussian smearing of 0.2 eV and a dipole correction. Each gas is one molecule in a box, at the same cutoff. Structures were converged on r²SCAN+rVV10's own forces, to 0.03 eV/Å unless a doubt says otherwise, by our optimiser, in which a learned potential only chooses the next point. Each energy is then a single point with a search for lower electronic states, magnetic ones included. The values in optB88-vdW, rev-vdW-DF2 and RPBE are such single points on r²SCAN+rVV10's structures, and not those methods' own minima or saddles. RPBE has no dispersion term, so can put a state that dispersion binds, as it does a large adsorbed molecule, far too high.", "search_for_poses": "Poses of the whole molecule were proposed by the learned potential PET-MAD-S 1.6.0 and another learned potential, from 240 starts and by brief heating. DFT relaxed 6 of the lowest. The bound state is the lowest that stayed whole, of those and of the reactions' own starts, and a lower one may exist.", "search_for_reactions": "The sorts of reaction were chosen by rule, from the molecule's groups and the face's sites. Each was searched with the potential PET-MAD (PET-MAD-S 1.6, learned from r²SCAN without spin), with D3(BJ) added, from many docked starts at a few sites of each kind and from the lowest poses, by climbing from half-made bonds and by driving them. DFT followed the likeliest paths of the likeliest sorts, going by their tops and by how firmly their products are held. A product is its own path's, and a lower one may lie at another site. A saddle has a negative curvature in DFT, and was followed down on both sides. No barrier was searched for between the gas, the bound state and a path's own start. A lower path, or another reaction altogether, may exist.", "warnings": "The optimiser's points go through the program's interface for dynamics, which can warn of a trajectory's energy whenever the search jumps to an unrelated structure. A real change of electronic state at a given structure shows against its single point, and is then listed as a doubt.", "states": "All of these are r²SCAN+rVV10's, unless a key names another method. An atom's number is its place in the cell, and a bonded neighbour is any atom within about 1.3 times the sum of the covalent radii, which at a saddle can be a mere contact. Energies count from the surface before the step, with any arriving gas far away. An imaginary wavenumber is from DFT's curvature along a direction that the optimiser's model gave, so its size is a lower limit. Where a molecule has no bound empty level, its LUMO is a state of its box. A d band's centre is taken from 10 eV below the Fermi level to 5 eV above. The dipole is the whole cell's, and is positive where its positive end is on top. Lists of vibrations hold the other atoms still, and so can give a smaller imaginary one. Positions are those of the molecule and the atoms that hold it, with the vacuum along +z."}, "known_errors": ["This method's transition states missed our check against measurements: r²SCAN+rVV10 put 18 of 19, mostly of small molecules on silicon and metals, lower against the gas than experiments do, and was off by 0.38 eV on average (76% of their mean size, or 3.7 decades in a rate at 250 °C), and rev-vdW-DF2 by 0.30 eV (59%). A second check judged r²SCAN+rVV10's mean errors by pass marks that we fixed beforehand. Its measurements are mostly of small molecules, and its desorptions mostly of weakly bound ones, near 200 K. The 55 free-energy barriers to desorption from metals were 22% off, mostly too high, which passes, but is no better than guessing one value for all (rev-vdW-DF2 was 30% off, mostly too low, and misses). Without Au and Ag r²SCAN+rVV10's error is 32%, which would miss. The 31 on bare oxides and graphite were 18% off, which passes (rev-vdW-DF2 was 29% off, and misses). The 20 prefactors of desorption were 1.5 decades off, mostly too high, which only just passes, but is no better than guessing one value for all. The 16 free-energy barriers to a first reaction on metals were 26% off, mostly too low, which misses (rev-vdW-DF2 was 26% off, mostly too low, and misses). The 14 free-energy barriers to a layer's decomposition on metals were 51% off, mostly too high, which misses, and is no better than guessing one value for all (rev-vdW-DF2 was 50% off, and misses). The worst was four times too high, in a perfect layer that left its fragments no free site, and 3 more layers gave no value. The 10 chances that a precursor reacts at a collision were 4.2 decades off, too high in 8, which misses, and is no better than guessing one value for all (rev-vdW-DF2 was 4.0 decades off, too high in 8, and misses). About half of those references are our estimates from the dose that saturates a face, whereas the calculation is for its best site. The 12 chances that H₂ or CH₄ reacts at a collision with a metal were 1.6 decades off, too high in 12, which passes (rev-vdW-DF2 was 1.0 decades off, too high in 10, and passes). The 43 full layers' densities were 27% off, which misses. On metals the outcome was right for 42 of 43 molecules that react on heating, and 18 of 27 that leave whole, which misses. Another 5 of its slowest cases hadn't ended. No rate was checked for a precursor of Mo, Ru or Hf, on a native oxide, or for any precursor on a layer.", "In r²SCAN+rVV10, 39 bound states moved by 0.02 eV on average (1% of the binding), and by 0.2 eV at most. The tops of 34 fastest reactions moved by 0.11 eV (11% of the barrier): four were lower by 0.1 to 0.5 eV, and three were higher, the worst by 0.8 and 1.2 eV. Once a slower reaction's top fell by 0.5 eV, which made it the fastest. Both searches share their potentials and their rules for sites, so they can miss the same path.", "Outside the rates, energies are electronic ones, extrapolated to no smearing, with no zero-point, thermal or entropy terms and no spin–orbit coupling. They hold for this slab and coverage, and the slab's size wasn't varied for this case.", "The face is one ideal slab, without steps, defects or impurities other than any that its description names, and it carries one such molecule in each cell.", "These are calculated steps on ideal slabs, and no forecast of whether or where a film grows, even where the methods agree. A rule that we built on such steps called 22 of 50 published cases of selective deposition rightly (44%), where always saying “no selectivity” gets 25."], "binding": {"value": {"quantity": "adsorption energy, which is negative where it binds. With its sign turned it's the barrier to desorption, if none lies in the way of adsorption", "eV": {"r²SCAN+rVV10": -0.65, "optB88-vdW": -0.53, "rev-vdW-DF2": -0.46, "RPBE": 0.21}, "agreement": "The slab's 3 methods with dispersion agree on the sign, and span 0.19 eV, or 29% of r²SCAN+rVV10's value. RPBE, without dispersion, has the opposite sign to r²SCAN+rVV10."}, "relaxed_poses_above_the_lowest_in_r²SCAN+rVV10_eV": "0.00, 0.00, 0.00, 0.00, 0.00, 0.03. These are the relaxations' own energies, before any search for a lower magnetic state.", "held_by": "1 bond between its O and the face's Cu", "shortest_distances_Å": {"its O to the face's Cu": 2.19}, "states": {"the surface alone": {"bonded_neighbours_Å": {"Cu50": "9 Cu at 2.50 to 2.52", "Cu55": "9 Cu at 2.50 to 2.52"}, "bader_charges_e": {"Cu50": -0.03, "Cu55": -0.03}, "work_function_eV": 4.93, "d_band_centres_from_the_fermi_level_eV": {"Cu50": -2.64, "Cu55": -2.64}, "dipole_e_Å": 0.0}, "the free molecule": {"bonded_neighbours_Å": {"O67": "H73 0.96, C66 1.43", "H68": "C65 1.09"}, "bader_charges_e": {"O67": -1.11, "H68": 0.0}, "homo_lumo_gap_eV": {"r²SCAN+rVV10": 6.35}}, "the bound molecule": {"bonded_neighbours_Å": {"Cu50": "O67 2.19, 9 Cu at 2.53 to 2.57", "Cu55": "9 Cu at 2.48 to 2.54", "O67": "H73 0.97, C66 1.45, Cu50 2.19", "H68": "C65 1.10"}, "bader_charges_e": {"Cu50": 0.15, "Cu55": -0.02, "O67": -1.13, "H68": 0.0, "sum over the atoms from the gas": 0.0}, "work_function_eV": 4.03, "dipole_e_Å": 0.44}}, "vibrations": {"method": "r²SCAN+rVV10, harmonic, with imaginary wavenumbers written as negative", "moving_atoms": "C2H6O", "zero_point_energy_less_the_reactants_eV": 0.01, "wavenumbers_per_cm": [3690, 3114, 3074, 3040, 2968, 2959, 1498, 1469, 1460, 1421, 1385, 1294, 1254, 1156, 1059, 1028, 869, 798, 452, 398, 256, 174, 115, 93, 53, 46, 20]}, "positions_Å": "Cu50 -1.26 8.01 12.24; Cu55 0.00 10.20 12.12; C65 -0.34 9.67 15.51; C66 -1.66 8.98 15.28; O67 -1.43 7.83 14.43; H68 0.09 10.01 14.56; H69 0.38 8.99 15.98; H70 -0.48 10.54 16.14; H71 -2.09 8.63 16.22; H72 -2.37 9.65 14.79; H73 -2.20 7.25 14.46"}, "reactions": [{"sort": "scission of its O–H bond", "equation": "EtOH → OEt* + H*, by O–H scission", "reacting_bonds": {"where_the_path's_search_began": "over one Cu atom", "bonds_to_break": ["O67–H73"], "pairs_that_the_search_drew_together": ["H73–Cu60", "O67–Cu60"]}, "outcome": "One saddle was found on the path. The product has a lower form, which a learned potential found and DFT relaxed, and the way to it wasn't calculated. The reaction energy is that form's.", "values": [{"quantity": "barrier, from the bound molecule to the highest saddle", "eV": {"r²SCAN+rVV10": 1.13, "optB88-vdW": 1.22, "rev-vdW-DF2": 1.17, "RPBE": 1.33}, "agreement": "The slab's 3 methods with dispersion span 0.09 eV, or 8% of r²SCAN+rVV10's value."}, {"quantity": "energy of the highest saddle, from the reactants apart", "eV": {"r²SCAN+rVV10": 0.48, "optB88-vdW": 0.69, "rev-vdW-DF2": 0.71, "RPBE": 1.54}, "agreement": "The slab's 3 methods with dispersion agree on the sign, and span 0.23 eV, or 48% of r²SCAN+rVV10's value. RPBE, without dispersion, has the same sign as r²SCAN+rVV10."}, {"quantity": "reaction energy with all the products on the surface, from the reactants apart", "eV": {"r²SCAN+rVV10": -0.92, "optB88-vdW": -0.5, "rev-vdW-DF2": -0.47, "RPBE": 0.53}, "agreement": "The slab's 3 methods with dispersion agree on the sign, and span 0.45 eV, or 49% of r²SCAN+rVV10's value. RPBE, without dispersion, has the opposite sign to r²SCAN+rVV10."}], "states": [{"state": "the path's start", "is": "a minimum", "energy_eV": -0.65, "lengths_Å": {"O67–H73": 0.97, "H73–Cu60": 2.52, "O67–Cu60": 2.2}, "bonded_neighbours_Å": {"Cu60": "O67 2.20, 9 Cu at 2.53 to 2.57", "O67": "H73 0.97, C66 1.45, Cu60 2.20", "H73": "O67 0.97"}, "bader_charges_e": {"Cu60": 0.15, "O67": -1.13, "H73": 0.57, "sum over the atoms from the gas": 0.0}, "work_function_eV": 4.03, "dipole_e_Å": 0.44}, {"state": "the saddle", "is": "a saddle", "energy_eV": 0.48, "lengths_Å": {"O67–H73": 1.39, "H73–Cu60": 2.93, "O67–Cu60": 2.1}, "imaginary_wavenumber_per_cm": 1316, "bonded_neighbours_Å": {"Cu60": "O67 2.10, 9 Cu at 2.50 to 2.64", "O67": "C66 1.44, Cu60 2.10, Cu57 2.19", "H73": "Cu61 1.83, Cu57 1.85"}, "bader_charges_e": {"Cu60": 0.18, "O67": -1.08, "H73": 0.1, "sum over the atoms from the gas": -0.42}, "work_function_eV": 4.25, "dipole_e_Å": 0.33, "other_bonds_since_the_reactants": "Cu57–O67, Cu57–H73 and Cu61–H73 formed"}, {"state": "the path's end", "is": "a minimum", "energy_eV": -0.8, "lengths_Å": {"O67–H73": 2.8, "H73–Cu60": 3.21, "O67–Cu60": 1.99}, "bonded_neighbours_Å": {"Cu60": "O67 1.99, 9 Cu at 2.46 to 2.66", "O67": "C66 1.43, Cu56 1.97, Cu60 1.99, Cu57 2.05", "H73": "Cu62 1.68, Cu61 1.72, Cu57 1.79"}, "bader_charges_e": {"Cu60": 0.19, "O67": -1.16, "H73": -0.3, "sum over the atoms from the gas": -0.89}, "work_function_eV": 4.32, "dipole_e_Å": 0.3, "other_bonds_since_the_reactants": "Cu56–O67, Cu57–O67, Cu57–H73, Cu61–H73 and Cu62–H73 formed"}, {"state": "the settled product", "bonded_neighbours_Å": {"Cu60": "O67 2.00, 9 Cu at 2.46 to 2.67", "O67": "C66 1.43, Cu56 1.99, Cu55 2.00, Cu60 2.00", "H73": "Cu50 1.72, Cu61 1.73, Cu49 1.73"}, "bader_charges_e": {"Cu60": 0.19, "O67": -1.15, "H73": -0.3}, "work_function_eV": 4.28, "dipole_e_Å": 0.33}], "vibrations_at_its_top": {"method": "r²SCAN+rVV10, harmonic, with imaginary wavenumbers written as negative", "moving_atoms": "C2H6O", "zero_point_energy_less_the_reactants_eV": -0.2, "wavenumbers_per_cm": [3096, 3085, 3038, 3007, 2996, 1499, 1477, 1469, 1390, 1370, 1288, 1158, 1122, 1056, 1017, 868, 806, 613, 445, 285, 249, 133, 132, 59, 17, -29, -1316]}, "positions_Å": {"the saddle": "Cu57 4.92 5.85 12.12; Cu60 6.28 3.61 12.22; Cu61 7.65 5.86 12.11; C65 6.22 3.53 15.60; C66 5.92 4.94 15.15; O67 6.17 5.06 13.73; H68 7.26 3.27 15.38; H69 5.58 2.82 15.08; H70 6.06 3.43 16.67; H71 4.88 5.20 15.34; H72 6.56 5.66 15.66; H73 6.31 6.36 13.24", "the settled product": "Cu49 10.06 5.82 12.17; Cu50 8.80 7.97 12.17; Cu55 5.03 1.37 12.18; Cu56 3.69 3.68 12.18; Cu60 6.36 3.68 12.18; Cu61 7.56 5.84 12.17; C65 3.75 2.22 15.39; C66 5.00 2.90 14.88; O67 5.02 2.91 13.44; H68 2.86 2.75 15.04; H69 3.75 2.21 16.48; H70 3.70 1.19 15.03; H71 5.06 3.93 15.23; H72 5.90 2.37 15.21; H73 8.81 6.54 13.13"}}, {"sort": "scission of one of its C–H bonds", "equation": "EtOH → C₂H₅O* + H*, by C–H scission", "reacting_bonds": {"where_the_path's_search_began": "at a C bonded to one C, two H and one O, over one Cu atom", "bonds_to_break": ["C66–H71"], "pairs_that_the_search_drew_together": ["H71–Cu60", "C66–Cu60"]}, "outcome": "One saddle was found on the path. The product has a lower form, which a learned potential found and DFT relaxed, and the way to it wasn't calculated. The reaction energy is that form's.", "values": [{"quantity": "barrier, from the bound molecule to the highest saddle", "eV": {"r²SCAN+rVV10": 1.34, "optB88-vdW": 1.4, "rev-vdW-DF2": 1.31, "RPBE": 1.41}, "agreement": "The slab's 3 methods with dispersion span 0.09 eV, or 7% of r²SCAN+rVV10's value."}, {"quantity": "energy of the highest saddle, from the reactants apart", "eV": {"r²SCAN+rVV10": 0.69, "optB88-vdW": 0.87, "rev-vdW-DF2": 0.85, "RPBE": 1.62}, "agreement": "The slab's 3 methods with dispersion agree on the sign, and span 0.18 eV, or 26% of r²SCAN+rVV10's value. RPBE, without dispersion, has the same sign as r²SCAN+rVV10."}, {"quantity": "reaction energy with all the products on the surface, from the reactants apart", "eV": {"r²SCAN+rVV10": 0.14, "optB88-vdW": 0.48, "rev-vdW-DF2": 0.48, "RPBE": 1.44}, "agreement": "The slab's 3 methods with dispersion agree on the sign, and span 0.34 eV, or 243% of r²SCAN+rVV10's value. RPBE, without dispersion, has the same sign as r²SCAN+rVV10."}], "states": [{"state": "the saddle", "is": "a saddle", "energy_eV": 0.69, "lengths_Å": {"C66–H71": 1.99, "H71–Cu60": 1.64, "C66–Cu60": 2.36}, "imaginary_wavenumber_per_cm": 319, "bonded_neighbours_Å": {"Cu60": "H71 1.64, C66 2.36, 9 Cu at 2.53 to 2.62", "C66": "H72 1.09, O67 1.34, C65 1.49, Cu60 2.36", "H71": "Cu60 1.64, Cu57 1.78, Cu61 1.81"}, "bader_charges_e": {"Cu60": 0.13, "C66": 0.55, "H71": -0.23, "sum over the atoms from the gas": -0.05}, "work_function_eV": 4.23, "dipole_e_Å": 0.34, "other_bonds_since_the_reactants": "Cu57–H71 and Cu61–H71 formed"}, {"state": "the settled product", "bonded_neighbours_Å": {"Cu60": "H71 1.74, 9 Cu at 2.48 to 2.61", "C66": "H72 1.09, O67 1.48, C65 1.51, Cu59 2.01", "H71": "Cu57 1.73, Cu61 1.74, Cu60 1.74"}, "bader_charges_e": {"Cu60": 0.12, "C66": 0.23, "H71": -0.33}, "work_function_eV": 4.23, "dipole_e_Å": 0.35}]}], "rates": {"about": "Rates are by transition-state theory, from each named method's energies on r²SCAN+rVV10's structures, with a value for each temperature. The spread is the range of the methods' logarithms. rev-vdW-DF2 and optB88-vdW are close kin, so their agreement shows little. Gases are ideal, with their translation, rigid rotation, symmetry number and spin. Calculated vibrations are r²SCAN+rVV10's harmonic ones, of the whole molecule and of the surface's light atoms that it engages. A small imaginary one counts as real, and any under 50 cm⁻¹ is raised to that. Estimated vibrations come from a rule of ours, which turns a gas's rigid motions into soft vibrations and is fitted to calculated ones, so their prefactors are only typical ones. On 919 calculated states, most of them outside that fit, it misses the free energy's thermal part by 12% on average (about 13-fold in a rate at 280 °C), and by far more with bulky ligands, so it's shifted to match a like calculated state where there is one. Every site is taken to cover 0.2 nm², to match the calculated one, to ignore its neighbours and to trap each molecule that strikes it while it's empty. Desorption follows from that by detailed balance. “At once” marks a constant over kT/h, about 10¹³ s⁻¹, where this theory fails and no spread is given. A reaction's rate is how fast an unreacted site is converted for good, if that were its only reaction. A product can fall back until its by-product leaves, or until a further step uses it up, which is assumed to take a second. Only the time that a site spends unreacted is counted, so a rate can exceed that step's. An H atom that splits off an arriving molecule on a metal is assumed not to return. The rate includes the wait for a molecule, so it can't exceed the collisions, and methods that all reach that limit may still differ on the barrier. Tunnelling, other conformers and a weakly bound molecule's free gliding are left out, so the spread isn't the whole error. These are single steps on an ideal face, and not rates of growth.", "celsius": [150, 250, 350, 450], "gas_pressure_Pa": 10, "log10_collisions_with_a_site_per_second": [4.6, 4.5, 4.5, 4.5], "the_whole_molecule": {"vibrations": "calculated", "entropy_of_adsorption_J_per_mol_K_at_250_C_and_1_bar": -145, "desorption": {"log10_prefactor_per_second_at_250_C": 15.9, "arrhenius_activation_energy_eV_at_250_C": {"r²SCAN+rVV10": 0.55, "rev-vdW-DF2": 0.37, "optB88-vdW": 0.44}, "log10_rate_constant_per_second": {"r²SCAN+rVV10": [9.3, 10.6, 11.4, 12.0], "rev-vdW-DF2": [11.5, 12.3, 12.9, "at once"], "optB88-vdW": [10.6, 11.7, 12.3, 12.8], "spread": [2.2, 1.7, 1.5, null]}}, "log10_share_of_sites_taken_if_it_did_not_react": {"r²SCAN+rVV10": [-4.7, -6.0, -6.9, -7.5], "rev-vdW-DF2": [-6.9, -7.8, -8.4, -8.8], "optB88-vdW": [-6.1, -7.1, -7.8, -8.3], "spread": [2.2, 1.8, 1.5, 1.3]}}, "reactions": [{"equation": "EtOH → OEt* + H*, by O–H scission", "note": "By r²SCAN+rVV10 at 250 °C its H could return within a second, so its rate holds only if that H is carried off.", "vibrations": "calculated", "over_its_transition_state_from_the_bound_molecule": {"log10_prefactor_per_second_at_250_C": 12.9, "arrhenius_activation_energy_eV_at_250_C": {"r²SCAN+rVV10": 0.94, "rev-vdW-DF2": 0.99, "optB88-vdW": 1.04}, "log10_rate_constant_per_second": {"r²SCAN+rVV10": [1.6, 3.8, 5.3, 6.3], "rev-vdW-DF2": [1.1, 3.4, 4.9, 6.0], "optB88-vdW": [0.5, 2.9, 4.5, 5.7], "spread": [1.1, 0.9, 0.8, 0.6]}}, "log10_reverse_rate_constant_per_second": {"r²SCAN+rVV10": [-2.1, 1.0, 3.1, 4.7], "rev-vdW-DF2": [0.7, 3.3, 5.0, 6.3], "optB88-vdW": [0.4, 3.1, 4.9, 6.2], "spread": [2.8, 2.3, 1.9, 1.6]}, "log10_chance_that_a_colliding_molecule_reacts_before_it_leaves": {"r²SCAN+rVV10": [-7.6, -6.8, -6.2, -5.7], "rev-vdW-DF2": [-10.3, -9.0, -8.0, -7.2], "optB88-vdW": [-10.1, -8.8, -7.8, -7.1], "spread": [2.7, 2.2, 1.8, 1.5]}, "log10_rate_per_site_per_second_if_it_were_the_only_reaction": {"r²SCAN+rVV10": [-3.1, -2.3, -1.7, -1.2], "rev-vdW-DF2": [-5.8, -4.4, -3.5, -2.8], "optB88-vdW": [-5.6, -4.3, -3.4, -2.7], "spread": [2.7, 2.1, 1.8, 1.6]}}, {"equation": "EtOH → C₂H₅O* + H*, by C–H scission", "note": "By r²SCAN+rVV10 at 150 °C its H could return within a second, so its rate holds only if that H is carried off.", "vibrations": "calculated and estimated", "over_its_transition_state_from_the_bound_molecule": {"log10_prefactor_per_second_at_250_C": 12.6, "log10_rate_constant_per_second": {"r²SCAN+rVV10": [-1.3, 1.3, 3.2, 4.5], "rev-vdW-DF2": [-1.0, 1.6, 3.4, 4.7], "optB88-vdW": [-2.1, 0.7, 2.6, 4.0], "spread": [1.1, 0.9, 0.8, 0.7]}}, "log10_rate_per_site_per_second_if_it_were_the_only_reaction": {"r²SCAN+rVV10": [-6.0, -4.7, -3.7, -3.0], "rev-vdW-DF2": [-7.9, -6.2, -5.0, -4.1], "optB88-vdW": [-8.1, -6.4, -5.2, -4.3], "spread": [2.1, 1.7, 1.5, 1.3]}}]}, "run_times": ["placing of the adsorbate's starts, by geometry alone: 2 s on 4 vCPUs (AMD EPYC).", "relaxations with a learned potential, and not DFT, 2 runs (73 atoms): 1 to 22 s each on one shared H100.", "anneals by molecular dynamics, and relaxations with a learned potential, and not DFT, 3 runs (73 atoms): 29 to 47 s each on one shared H100.", "search for poses with the learned potential PET-MAD-S 1.6.0 and D3 (73 atoms): 758 s on 16 vCPUs (Intel Xeon).", "r²SCAN+rVV10 relaxation, with the learned potential PET-MAD choosing the steps, 9 runs (64 to 73 atoms): 77 to 629 s each on 16 vCPUs (AMD EPYC, Intel Xeon).", "r²SCAN+rVV10 single point, with a search for lower electronic states, 10 runs (64 to 73 atoms): 527 to 950 s each on 16 vCPUs (AMD EPYC).", "r²SCAN+rVV10 relaxation of a molecule in the DFT code, with the learned potential PET-MAD choosing the steps (9 atoms): 25 s on 8 vCPUs (AMD EPYC).", "r²SCAN+rVV10 single point of a molecule in the DFT code, with a search for lower electronic states (9 atoms): 20 s on 8 vCPUs (AMD EPYC).", "search for the step's paths with the learned potential PET-MAD and D3(BJ), 2 runs (73 atoms): 930 to 2,380 s each on 16 vCPUs (AMD EPYC, Intel Xeon).", "r²SCAN+rVV10 search for saddles and their ends in the DFT code, with the learned potential PET-MAD choosing the steps, 2 runs (73 atoms): 3,725 to 3,918 s each on 16 vCPUs (AMD EPYC).", "rev-vdW-DF2 single point, with a search for lower electronic states, 4 runs (64 to 73 atoms): 202 to 553 s each on 16 vCPUs (AMD EPYC).", "optB88-vdW single point, with a search for lower electronic states, 4 runs (64 to 73 atoms): 211 to 579 s each on 16 vCPUs (AMD EPYC).", "RPBE single point, with a search for lower electronic states, 4 runs (64 to 73 atoms): 207 to 520 s each on 16 vCPUs (AMD EPYC).", "rev-vdW-DF2 single point of a molecule in the DFT code, with a search for lower electronic states (9 atoms): 15 s on 8 vCPUs (AMD EPYC).", "optB88-vdW single point of a molecule in the DFT code, with a search for lower electronic states (9 atoms): 16 s on 8 vCPUs (AMD EPYC).", "RPBE single point of a molecule in the DFT code, with a search for lower electronic states (9 atoms): 8 s on 8 vCPUs (AMD EPYC).", "rev-vdW-DF2 single points on 3 structures in the DFT code, with a search for lower electronic states, 2 runs (73 atoms): 1,172 to 1,362 s each on 16 vCPUs (AMD EPYC).", "optB88-vdW single points on 3 structures in the DFT code, with a search for lower electronic states, 2 runs (73 atoms): 995 to 1,379 s each on 16 vCPUs (AMD EPYC).", "RPBE single points on 3 structures in the DFT code, with a search for lower electronic states, 2 runs (73 atoms): 997 to 1,301 s each on 16 vCPUs (AMD EPYC).", "r²SCAN+rVV10 force constants by finite differences in the DFT code, 5 runs (64 to 73 atoms): 334 to 3,672 s each on 16 vCPUs (AMD EPYC).", "r²SCAN+rVV10 force constants by finite differences in the DFT code (9 atoms): 192 s on 8 vCPUs (AMD EPYC)."]}